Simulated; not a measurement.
{"formula": "GdHg", "space_group": "Pm-3m", "property": "magnetic moments under pressure", "method": {"name": "r²SCAN, from cells of slightly less and more volume with the shape and atoms relaxed, at 0 K", "program": "dft", "known_error": "In our tests of r²SCAN on three strongly magnetic metals, the net moment's fall with pressure was within 12% of the measured one in two of them, but three times too small in YFe₂, and in 29 crystals whose d ln m/d ln V was 1 or more, another meta-GGA found no magnetic order in half, and typically differed by a factor of two in the rest."}, "notes": ["The values leave out spin–orbit coupling.", "The remaining notes are on the crystal's structure and ground state.", "r²SCAN can choose the wrong magnetic order in a metal."], "values": {"log_moment_slope_with_log_volume": -0.01, "hydrostatic_bulk_modulus_GPa": 68.0}, "structure": {"cell": {"a": 3.731}, "sites": [["Gd", "1a", 0, 0, 0], ["Hg", "1b", 0.5, 0.5, 0.5]], "relaxed_in": "r²SCAN", "starting_structure": "a measured one from the Crystallography Open Database"}, "ground_state": {"method": "r²SCAN", "program": "dft", "energy_above_hull_meV_per_atom": 0, "magnetic_order": "ferromagnetic"}, "notes_on_the_results": {"notes": ["With 2% less and more volume (steps of 0.02 in ln V), and the shape and atoms relaxed, in the same magnetic order, the pressure changes by +1.42 and −1.30 GPa, which is a bulk modulus of 68.0 GPa.", "The integral of the spin density's size, which is 3.90 μB per atom, changes by +0.02% when squeezed and by −0.01% when stretched, so d ln m/d ln V is −0.01. The net moment changes by +0.002 and −0.001 μB per formula unit."]}, "run_times": {"this_property": ["r²SCAN relaxation in a fixed cell, 3 runs (2 atoms, 4,394 k-points, spin-polarised, 1 step): 17 to 24 s each on 4 vCPUs (AMD EPYC), summing to 58 s."]}}